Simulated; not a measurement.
{"formula": "C24H23NO5S", "space_group": "P1", "property": "relaxed structure and formation energy", "method": {"name": "r²SCAN+rVV10", "program": "dft", "known_error": "On molecular and organic crystals with hydrogen in our tests, none with a Hubbard U, it put 14 formation energies 0.1 eV per atom below their measured enthalpies, and made volumes 5% too small, on average. Its competing phases and elements may have used any of our builds. Put on one zero, their energies agreed within 0.13 meV per atom in nine of ten, but about one magnetic run in fifty ended in another state."}, "notes": ["The hull is built from a list of measured and predicted phases of these elements, in the same method. Most of those were relaxed by a learned potential and then loosely by DFT, which in a few left the potential's cell as it was.", "The formation energy leaves out zero-point energy, which matters with so much hydrogen, and in our tests those of compounds rich in N–H bonds lay 0.06 to 0.19 eV per atom below their measured enthalpies.", "The cohesive energy is relative to free atoms, and not to free molecules.", "An organic compound can lie far above the hull and still keep, since its bonds change only over high barriers.", "The groups are judged by their atoms' distances, and leave out bonds to metals.", "A label such as C1 counts that element's sites, in the structure's order.", "The formation energy is relative to graphite, H₂ molecules, O₂ molecules, N₂ molecules and orthorhombic S₈.", "Our list of phases has no other structure of this formula, so none was compared.", "In a crystal of molecules, the gap in r²SCAN+rVV10 was typically 35 to 45% narrower than by G₀W₀ in our tests."], "structure": {"cell": {"a": 7.767, "b": 8.175, "c": 8.529, "alpha": 77.18, "beta": 74.53, "gamma": 87.46}, "sites": [["C", "1a", 0, 0, 0], ["C", "1a", 0.0007, 0.8272, 0.0626], ["C", "1a", 0.0521, 0.7664, 0.2093], ["C", "1a", 0.054, 0.109, 0.0819], ["C", "1a", 0.0724, 0.5239, 0.6609], ["C", "1a", 0.0802, 0.1378, 0.4986], ["C", "1a", 0.1098, 0.8771, 0.2873], ["C", "1a", 0.1128, 0.0503, 0.2248], ["C", "1a", 0.1427, 0.2712, 0.5705], ["C", "1a", 0.1712, 0.1721, 0.31], ["C", "1a", 0.3394, 0.504, 0.9691], ["C", "1a", 0.4111, 0.5502, 0.0882], ["C", "1a", 0.4322, 0.3763, 0.9049], ["C", "1a", 0.4714, 0.9399, 0.7815], ["C", "1a", 0.5579, 0.4581, 0.1142], ["C", "1a", 0.5914, 0.8839, 0.3497], ["C", "1a", 0.6003, 0.7598, 0.2601], ["C", "1a", 0.6065, 0.844, 0.5131], ["C", "1a", 0.6035, 0.9798, 0.6092], ["C", "1a", 0.6284, 0.5928, 0.3314], ["C", "1a", 0.6329, 0.6768, 0.5845], ["C", "1a", 0.6456, 0.5535, 0.4946], ["C", "1a", 0.6532, 0.4552, 0.2401], ["C", "1a", 0.793, 0.9937, 0.6245], ["H", "1a", 0.044, 0.6324, 0.2615], ["H", "1a", 0.0486, 0.2433, 0.035], ["H", "1a", 0.0548, 0.478, 0.7944], ["H", "1a", 0.1231, 0.018, 0.5614], ["H", "1a", 0.1387, 0.2991, 0.2534], ["H", "1a", 0.1511, 0.8274, 0.4004], ["H", "1a", 0.211, 0.5635, 0.6007], ["H", "1a", 0.2237, 0.5625, 0.9336], ["H", "1a", 0.3157, 0.17, 0.2943], ["H", "1a", 0.3546, 0.6451, 0.1562], ["H", "1a", 0.3367, 0.9238, 0.7707], ["H", "1a", 0.4063, 0.3199, 0.8099], ["H", "1a", 0.4681, 0.0412, 0.8468], ["H", "1a", 0.5081, 0.8253, 0.8576], ["H", "1a", 0.5683, 0.0981, 0.5369], ["H", "1a", 0.5789, 1.0141, 0.2901], ["H", "1a", 0.5954, 0.795, 0.1312], ["H", "1a", 0.6467, 0.6442, 0.7106], ["H", "1a", 0.6691, 0.4248, 0.5501], ["H", "1a", 0.8339, 0.2086, 0.4435], ["H", "1a", 0.9113, 0.7755, 0.8902], ["H", "1a", 0.9545, 0.0476, 0.889], ["H", "1a", 0.9806, 0.6253, 0.6392], ["O", "1a", 0.0235, 0.3921, 0.5925], ["O", "1a", 0.2881, 0.2695, 0.5979], ["O", "1a", 0.7488, 0.3347, 0.2741], ["O", "1a", 0.8549, 0.883, 0.7181], ["O", "1a", 0.9503, 0.7147, 0.9872], ["N", "1a", 0.8888, 0.128, 0.5263], ["S", "1a", 0.606, 0.3117, -0.0101]], "relaxed_in": "r²SCAN+rVV10", "before_relaxation": {"source": "a measured one from the Crystallography Open Database", "space_group": "P1", "cell": {"a": 7.902, "b": 8.256, "c": 8.859, "alpha": 78.4, "beta": 76.73, "gamma": 87.96}, "sites": [["C", "1a", 0, 0, 0], ["C", "1a", 0.0002, 0.8299, 0.0538], ["C", "1a", 0.0496, 0.7689, 0.1938], ["C", "1a", 0.0507, 0.1058, 0.085], ["C", "1a", 0.0712, 0.5062, 0.6597], ["C", "1a", 0.0804, 0.1307, 0.4886], ["C", "1a", 0.1053, 0.8763, 0.2745], ["C", "1a", 0.1079, 0.046, 0.222], ["C", "1a", 0.1397, 0.2615, 0.5636], ["C", "1a", 0.1642, 0.1651, 0.3109], ["C", "1a", 0.3459, 0.4999, 0.9689], ["C", "1a", 0.4128, 0.5458, 0.0887], ["C", "1a", 0.434, 0.3751, 0.9119], ["C", "1a", 0.4951, 0.9364, 0.7701], ["C", "1a", 0.5503, 0.4538, 0.1205], ["C", "1a", 0.598, 0.875, 0.3556], ["C", "1a", 0.6031, 0.7538, 0.2691], ["C", "1a", 0.6107, 0.8378, 0.5118], ["C", "1a", 0.6154, 0.9728, 0.6049], ["C", "1a", 0.6249, 0.5885, 0.3354], ["C", "1a", 0.6305, 0.6725, 0.5785], ["C", "1a", 0.6382, 0.5508, 0.492], ["C", "1a", 0.6435, 0.4505, 0.2463], ["C", "1a", 0.8022, 0.9906, 0.6142], ["H", "1a", 0.0455, 0.6556, 0.234], ["H", "1a", 0.0461, 0.2195, 0.0493], ["H", "1a", 0.0957, 0.4597, 0.7607], ["H", "1a", 0.1232, 0.0239, 0.5355], ["H", "1a", 0.1354, 0.2765, 0.2649], ["H", "1a", 0.1421, 0.833, 0.3667], ["H", "1a", 0.1724, 0.5638, 0.5913], ["H", "1a", 0.2512, 0.5503, 0.9335], ["H", "1a", 0.2895, 0.1601, 0.2969], ["H", "1a", 0.3674, 0.6306, 0.1405], ["H", "1a", 0.3775, 0.9256, 0.761], ["H", "1a", 0.4082, 0.3304, 0.8313], ["H", "1a", 0.5029, 0.0254, 0.8232], ["H", "1a", 0.5294, 0.8353, 0.8297], ["H", "1a", 0.5798, 0.0769, 0.5459], ["H", "1a", 0.5857, 0.9846, 0.3081], ["H", "1a", 0.5919, 0.7822, 0.1648], ["H", "1a", 0.6386, 0.644, 0.6836], ["H", "1a", 0.6527, 0.4415, 0.5391], ["H", "1a", 0.8394, 0.1909, 0.4602], ["H", "1a", 0.9219, 0.77, 0.8955], ["H", "1a", 0.9658, 0.0431, 0.9064], ["H", "1a", 0.9766, 0.582, 0.6733], ["O", "1a", 0.0241, 0.3746, 0.5896], ["O", "1a", 0.2792, 0.261, 0.5926], ["O", "1a", 0.7329, 0.3308, 0.2803], ["O", "1a", 0.8689, 0.889, 0.7049], ["O", "1a", 0.9479, 0.7197, 0.9766], ["N", "1a", 0.8935, 0.116, 0.5129], ["S", "1a", 0.5979, 0.3078, 0.0028]]}}, "values": {"formation_energy_eV_per_atom": -0.205, "energy_above_hull_meV_per_atom": 184, "cohesive_energy_eV_per_atom": 5.04, "band_gap_eV": 2.32, "gap_is_direct": false, "least_direct_gap_eV": 2.33, "density_g_per_cm3": 1.43, "volume_Å3_per_atom": 9.42, "magnetic_order": "none", "covalent_groups_of_non_metals_per_formula_unit": {"C24H23NO5S": 1}, "dimensions_of_bonding": 0, "is_polar": true, "nearest_neighbours_Å": {"H–O": 0.98, "H–N": 1.02, "C–H": 1.08, "C–O": 1.21, "C–C": 1.37, "C–S": 1.71}, "neighbours": {"C1, C3, C4, C7, C11, C12, C16, C17, C21 and C22": "1 H at 1.08 to 1.09 Å and 2 C at 1.37 to 1.41 Å (C–C–C 112 to 122°)", "C2 and C23": "1 O at 1.24 to 1.36 Å and 2 C at 1.39 to 1.48 Å", "C5": "3 H at 1.09 Å and 1 O at 1.44 Å", "C6": "1 H at 1.09 Å, 1 N at 1.44 Å and 2 C at 1.52 and 1.54 Å", "C8, C18 and C20": "3 C at 1.39 to 1.52 Å", "C9": "2 O at 1.21 and 1.33 Å (125° apart) and 1 C at 1.52 Å", "C10": "2 H at 1.09 Å (107° apart) and 2 C at 1.50 and 1.54 Å (C–C–C 113°)", "C13": "1 H at 1.08 Å, 1 C at 1.37 Å and 1 S at 1.71 Å (C–C–S 112°)", "C14": "3 H at 1.09 Å and 1 C at 1.53 Å", "C15": "2 C at 1.38 and 1.45 Å (129° apart) and 1 S at 1.73 Å", "C19": "1 H at 1.09 Å and 3 C (2 at 1.52 and 1 at 1.53 Å)", "C24": "1 O at 1.24 Å, 1 N at 1.34 Å (O–C–N 123°) and 1 C at 1.52 Å", "H1, H2, H3, H4, H5, H6, H7, H8, H9, H10, H11, H12, H13, H14, H15, H16, H17, H18, H19, H22 and H23": "1 C at 1.08 to 1.09 Å", "H20": "1 N at 1.02 Å, facing 1 O at 1.84 Å (N–H···O 172°)", "H21": "1 O at 0.98 Å, facing 1 O at 1.69 Å (O–H···O 177°)", "O1": "2 C at 1.33 and 1.44 Å (116° apart)", "O2, O3 and O4": "1 C at 1.21 to 1.24 Å", "O5": "1 H at 0.98 Å and 1 C at 1.36 Å", "N": "1 H at 1.02 Å and 2 C at 1.34 and 1.44 Å (C–N–C 122°)", "S": "2 C at 1.71 and 1.73 Å (92° apart)"}, "lowest_mixture_of_other_formulas": [{"formula": "C", "share_of_atoms": 0.403}, {"formula": "H2O", "space_group": "R-3", "share_of_atoms": 0.278, "formation_energy_eV_per_atom": -1.067, "structure_is_from": "the Materials Project"}, {"formula": "CH4", "space_group": "I-43m", "share_of_atoms": 0.208, "formation_energy_eV_per_atom": -0.258, "structure_is_from": "the Materials Project"}, {"formula": "(NH4)2S", "space_group": "Fm-3m", "share_of_atoms": 0.076, "formation_energy_eV_per_atom": -0.377, "structure_is_from": "OQMD"}, {"formula": "(NH4)2S5", "space_group": "P2_1/c", "share_of_atoms": 0.035, "formation_energy_eV_per_atom": -0.3, "structure_is_from": "the Materials Project"}], "energy_above_that_mixture_meV_per_atom": 184}, "measured": ["Measured at 298 K: a = 7.902 Å, b = 8.256 Å, c = 8.859 Å, α = 78.40°, β = 76.73° and γ = 87.96° (Journal of the American Chemical Society, 1999; COD 4116626). The relaxed volume is 7.7% smaller. In the measured cell, the relaxed fractional coordinates put every atom but H within 0.19 Å of its measured place, and every H within 0.41 Å. A measured place of H is often rough, above all where it was found with X-rays, which hardly see H and put it too near the atom that it is bonded to. One C atom's 2 nearest O in the measured crystal lie at a mean of 1.24 Å, and in the relaxed one the same atoms lie at a mean of 1.27 Å. Either the calculation or the measurement may be at fault, since published coordinates are often much less sure than the cell."], "notes_on_the_results": {"notes": ["DFT reaches this structure both by itself and after a learned potential has taken the relaxation's first steps. No distortion of lower symmetry was looked for, except any that an order of spins or orbitals brings, so the crystal may be unstable against one.", "Its volume ends 8% smaller than in the measured structure from which it began. The calculation leaves out thermal and zero-point expansion.", "The strongest bonds, judged by their lengths, form separate C₂₄H₂₃O₅NS groups, and the shortest contact between those is H–O at 1.69 Å. Between atoms other than H it is O–O at 2.67 Å.", "No moments survive from a start with parallel spins.", "The band gap is indirect, from the zone-boundary point k = (0.5, 0, 0.5) to the zone-boundary point k = (0.5, 0, 0). The least direct gap lies at the zone-boundary point k = (0.5, 0, 0). Here k is in the reciprocal axes of the conventional cell."]}, "run_times": {"relaxation_and_ground_state": ["The learned potential PET-MAD, first guess at the structure, which DFT may not use (54 atoms): 43 s on 4 vCPUs (Intel Xeon).", "r²SCAN+rVV10 single point, 2 runs (54 atoms, spin-polarised): 20 s (16 k-points) and 24 s (18 k-points) on 16 vCPUs (AMD EPYC).", "r²SCAN+rVV10 relaxation, 5 runs (54 atoms): from 9 s (18 k-points, 2 steps) to 50 s (16 k-points, 16 steps) on 16 vCPUs (AMD EPYC), summing to 2.5 min.", "r²SCAN+rVV10 single point with band energies, 2 runs (54 atoms, 18 k-points): 30 s (bands at 68 k-points) and 36 s (bands at 88 k-points) on 16 vCPUs (AMD EPYC).", "Together these used 72 vCPU-minutes."]}}